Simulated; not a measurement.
{"step": "Ni(Me-amd)2* → Ni(Me-amd)* + Me-amd*", "abbreviations": {"Me-amd": "N,N'-dimethylacetamidinate, C4H9N2"}, "face": "Ni₂Al₃(10-11)", "about": "Part of a network of reactions for the thermal atomic layer deposition of Ni2Al3 on itself. The slab was cut from the crystal at rev-vdW-DF2's lattice (a = 4.023, c = 4.895 Å), and is 8.5 Å thick, with its lowest 56% of atoms held and Al outermost. In rev-vdW-DF2 it had the lowest surface energy of 27 endings of 9 low-index faces that aren't polar, each in its smallest cell, at chemical potentials midway between those of the film's equilibria with its two neighbouring solids. In rev-vdW-DF2's tests of this slab with Cl, CO and an adatom, a finer k-mesh than the energies' moved an energy of adsorption by up to 0.01 eV (0.9%), a wider cell (where the site was the same) by 0.01 eV (0.9%), and more held layers by 0.04 eV (2.9%), where the percentages are of those energies' mean size.", "method": "Plane-wave PAW DFT in our DFT code. rev-vdW-DF2 made the structures and vibrations, from starts that learned potentials proposed, and r²SCAN+rVV10, optB88-vdW and RPBE are single points on those structures. optB88-vdW is close kin to rev-vdW-DF2, so their agreement shows little, and RPBE has no dispersion, so it binds large fragments too weakly. A star marks what is adsorbed. Each fragment is alone in its cell on a clean face, where a film that grows is crowded and rough. Energies are electronic, with no zero-point energy unless they say so. The slab is Al96Ni48, with its lowest 80 atoms held, in a cell of 1.93 nm² by 27.5 Å, with a dipole correction. Its k-mesh is 2×2 shifted for structures and 3×3 for energies, which are extrapolated from a Gaussian smearing of 0.2 eV. Each energy had a search for lower electronic states. rev-vdW-DF2's also tested for a magnet, and the other methods have spin only where it found one. Wavenumbers are with the slab held still, so by the reduced mass the stretch of a bond to one of its atoms is too low, by up to about half where that atom is much the lighter. Reactants and products are each at their lowest found, and apart, from runs that aren't among those timed here. For a metal complex that any cycle doses, a whole silane, H2, O2, O3 and N2O, that is only among the forms in which it lands from the gas. Free molecules and solids were relaxed in rev-vdW-DF2 too, in cells and meshes of their own, and each method has one cutoff for them and the slab. Atoms count as bonded within 1.22 times the sum of their covalent radii plus 0.1 Å, and hollows of different stacking aren't told apart.", "search": "The learned potential PET-MAD began 32 scans, and refined the lowest, which it also tried at 24 other places. Another learned potential climbed from 32 copies of the lowest tops. DFT tried 3 of the lowest paths, and a lower one may exist. Moves between sites and conformers are taken to be faster than the step. One calculator jumped between all these structures, which is the likely cause of any warning on its trajectory's energy.", "known_errors": ["Against 15 barriers of small molecules on Ru, Rh, Ir and NiAl, derived from measurements (three are those of functionals that match molecular beams, one of them RPBE), the mean absolute error was 0.41 eV (46% of the mean size) in rev-vdW-DF2, 0.50 (55%) in r²SCAN+rVV10, 0.35 (39%) in optB88-vdW and 0.16 (18%) in RPBE. On average rev-vdW-DF2 put the 7 from the gas 0.56 eV (77%) too low, the 5 splittings on the surface 0.29 eV (31%) too low and the 3 recombinations 0.28 eV (22%) too high. In rev-vdW-DF2, 29 differences between them of over 0.2 eV (0.87 on average) were 58% off, and 86% had the right sign. So rev-vdW-DF2 missed our pass mark (0.2 eV and 25%, with differences under 50% off and 85% right in sign). RPBE met it. Trends between faces are barely tested. No measured case had a halogen, a precursor or a large ligand, or was on Mo or a silicide.", "In all 26 whole reactions that were checked against tabulated enthalpies (of metal halides, carbonyls and RuO₄), all four methods put the way from the gaseous precursor to the film too far uphill, by a mean 1.6 to 1.9 eV a molecule (47% to 57% of the mean size). Their spread doesn't show this error, and how it's shared among the steps is unknown.", "A random 162 steps were searched again on PET-MAD alone, about three times as hard and from another seed. In rev-vdW-DF2 its top was over 0.1 eV lower (about 14% of a typical barrier) in 24, and that much higher in 11. Only 10 of the lower ones were converged saddles that lead to the products, and those were at most 0.5 eV lower.", "As a test of the program alone, VASP made r²SCAN+rVV10 single points on the same structures for 1099 steps of smaller fragments without spin. Its barriers differed from our DFT code's by a mean 0.004 eV (0.6% of their mean size), and by at most 0.03."], "outcome": "On the lowest proposed path DFT found no saddle, and its start relaxed straight to the products. The top is no stationary point: DFT relaxed it with its reacting coordinates held where PET-MAD's path was highest, and with springs on any other bond within the adsorbate that was about to part.", "top_above_the_reactants_eV": {"rev-vdW-DF2": 0.11, "r²SCAN+rVV10": 0.1, "optB88-vdW": 0.08, "RPBE": 0.07, "range": "0.04 eV, of values near zero (0.03 eV without RPBE)"}, "top_above_the_free_molecule_eV": {"rev-vdW-DF2": -5.31, "r²SCAN+rVV10": -5.53, "optB88-vdW": -5.47, "RPBE": -3.13, "range": "2.40 eV, 49% of their mean size (0.22 eV without RPBE)", "signs": "agree"}, "reaction_energy_eV": {"rev-vdW-DF2": -1.15, "r²SCAN+rVV10": -1.14, "optB88-vdW": -1.19, "RPBE": -1.51, "range": "0.37 eV, 30% of their mean size (0.05 eV without RPBE)", "signs": "agree"}, "rates": {"about": "By transition-state theory, at kT/h over the highest in free energy of the top and the two sides, with no tunnelling, diffusion or count of equivalent paths. Where two fragments meet, a constant is per site, and is to be multiplied by both coverages. The adsorbate's atoms vibrate harmonically on a rigid slab, with imaginary modes and those under 50 cm⁻¹ raised to that, which understates the entropy of what is loosely bound.", "°C": [200, 300, 400], "forward": {"rev-vdW-DF2_zero_point_change_to_the_top_eV": 0.01, "rev-vdW-DF2_prefactor_over_the_top_at_300_°C_per_s": "4.2e+12", "log10_rate_constant_per_s": {"rev-vdW-DF2": [11.2, 11.5, 11.7], "r²SCAN+rVV10": [11.4, 11.6, 11.7], "optB88-vdW": [11.6, 11.8, 11.9], "RPBE": [11.7, 11.8, 12.0], "range": [0.5, 0.3, 0.3], "range_without_RPBE": [0.4, 0.3, 0.2]}}, "backward": {"rev-vdW-DF2_zero_point_change_to_the_top_eV": -0.02, "rev-vdW-DF2_prefactor_over_the_top_at_300_°C_per_s": "1.3e+12", "log10_rate_constant_per_s": {"rev-vdW-DF2": [-1.1, 1.2, 2.8], "r²SCAN+rVV10": [-0.9, 1.4, 3.0], "optB88-vdW": [-1.3, 1.1, 2.7], "RPBE": [-4.5, -1.6, 0.4], "range": [3.6, 3.0, 2.6], "range_without_RPBE": [0.4, 0.3, 0.3]}}, "from_the_gas": {"about": "Of an ideal gas that is trapped at every collision, and then either leaves or takes this step, on 15 sites a nm².", "collisions_per_site_and_s_at_10_Pa": [5300.0, 4800.0, 4500.0], "log10_chance_per_collision": {"rev-vdW-DF2": [0.0, 0.0, 0.0], "r²SCAN+rVV10": [0.0, 0.0, 0.0], "optB88-vdW": [0.0, 0.0, 0.0], "RPBE": [0.0, 0.0, 0.0], "range": [0.0, 0.0, 0.0], "range_without_RPBE": [0.0, 0.0, 0.0]}}}, "in_rev-vdW-DF2": {"apart": {"Ni(Me-amd)2*": "Ni to 4 Al; N to 2 Al; N to 1 Al (×2)", "Ni(Me-amd)*": "Ni to 4 Al; N to 1 Al (×2)", "Me-amd*": "N to 1 Al (×2)"}, "along_the_path": {"top": {"eV_against_the_top_on_the_structures_mesh": 0.0, "parting_Ni1–N21_Å": 2.43, "bonded": "Ni to 4 Al; N to 1 Al (×4)"}, "after": {"eV_against_the_top_on_the_structures_mesh": -0.11, "parting_Ni1–N21_Å": 3.01, "bonded": "Ni to 4 Al; N to 1 Al (×4)"}}, "at_the_top": {"bonds_to_the_slab_Å": {"Ni1–Al(s)": [2.3, 2.33, 2.39, 2.42], "N6–Al(s)": [2.13], "N12–Al(s)": [2.02], "N21–Al(s)": [2.0], "N27–Al(s)": [1.99]}, "own_bonds_Å": {"C2–N6": 1.46, "N6–C7": 1.34, "C7–C8": 1.51, "Ni1–N12": 2.17, "C7–N12": 1.36, "N12–C13": 1.47, "C17–N21": 1.47, "N21–C22": 1.36, "C22–C23": 1.51, "C22–N27": 1.33, "N27–C28": 1.47}, "bader_charge_e": -3.18, "bader_charges_e": {"Ni1": -1.3, "C2": 0.32, "N6": -1.27, "C7": 0.94, "C8": 0.01, "N12": -1.31, "C13": 0.31, "C17": 0.32, "N21": -1.31, "C22": 1.0, "C23": 0.01, "N27": -1.35, "C28": 0.31}, "work_function_eV": {"clean": 3.88, "with_it": 2.81}, "largest_move_of_a_slab_atom_Å": 0.36, "wavenumbers_cm-1": "13 46 74 77 91 101 109 115 125 144 158 162 170 187 196 203 216 222 229 234 243 255 274 305 315 341 366 417 424 505 525 530 555 586 626 785 813 942 964 995 996 1018 1021 1073 1079 1086 1088 1097 1103 1124 1125 1131 1141 1338 1338 1350 1354 1365 1377 1401 1407 1409 1413 1420 1427 1432 1433 1436 1439 1442 1445 1455 1456 1471 1495 2892 2894 2902 2904 2942 2946 2952 2956 2957 2964 2972 2984 2986 3002 3006 3017 3052 3058", "structure_Å": "Ni1 0.00 0.00 1.43; C2 1.96 2.70 2.99; H3 3.02 2.98 3.05; H4 1.46 3.53 2.47; H5 1.54 2.61 4.01; N6 1.77 1.48 2.20; C7 2.08 0.32 2.79; C8 2.70 0.30 4.17; H9 3.26 -0.62 4.34; H10 3.38 1.15 4.29; H11 1.93 0.39 4.96; N12 1.87 -0.85 2.14; C13 1.98 -2.11 2.89; H14 3.03 -2.43 2.99; H15 1.51 -2.04 3.88; H16 1.43 -2.89 2.33; C17 -1.31 2.35 2.94; H18 -0.68 2.95 2.27; H19 -2.08 3.02 3.37; H20 -0.68 1.98 3.76; N21 -1.93 1.28 2.15; C22 -2.90 0.58 2.78; C23 -2.76 0.28 4.26; H24 -1.74 0.47 4.60; H25 -3.45 0.89 4.86; H26 -3.00 -0.77 4.46; N27 -3.97 0.15 2.11; C28 -4.93 -0.67 2.85; H29 -5.30 -0.16 3.76; H30 -4.51 -1.65 3.14; H31 -5.80 -0.86 2.21; Al(s) -0.94 -1.49 -0.06; Al(s) 1.21 1.65 0.15; Al(s) -1.57 1.19 0.19; Al(s) 1.74 -0.99 0.13; Al(s) -4.35 0.59 0.22"}}, "notes": ["Whatever has over nine atoms other than H is in a wider cell than the rest. Each energy is taken against its own cell's clean slab."], "run_times": ["a search for a fragment's poses with the learned potential PET-MAD (175 atoms): 3,029 s on 16 vCPUs (AMD EPYC).", "a search for a step's saddles with the learned potential PET-MAD (175 atoms): 4,179 s on 16 vCPUs (Intel Xeon).", "rev-vdW-DF2 search for a saddle and its ends in our DFT code, with the learned potential PET-MAD choosing the steps, 2 runs (175 atoms): 1,210 to 3,098 s each on 16 vCPUs (AMD EPYC).", "rev-vdW-DF2 relaxation of a slab in our DFT code (144 atoms): 128 s on 16 vCPUs (Intel Xeon).", "rev-vdW-DF2 single point on a slab in our DFT code, with a search for lower electronic states, 2 runs (144 atoms): 99 to 707 s each on 16 vCPUs (AMD EPYC, Intel Xeon).", "r²SCAN+rVV10 single point on a slab in our DFT code, with a search for lower electronic states, 2 runs (144 to 175 atoms): 322 to 380 s each on 16 vCPUs (AMD EPYC, Intel Xeon).", "optB88-vdW single point on a slab in our DFT code, with a search for lower electronic states, 2 runs (144 to 175 atoms): 102 to 202 s each on 16 vCPUs (AMD EPYC, Intel Xeon).", "RPBE single point on a slab in our DFT code, with a search for lower electronic states, 2 runs (144 to 175 atoms): 76 to 111 s each on 16 vCPUs (AMD EPYC).", "searches for saddles and their ends with a learned potential, and not DFT (175 atoms): 34 s on one shared H100.", "a run of our DFT code that needed more memory (175 atoms): 423 s on 16 vCPUs (Intel Xeon).", "rev-vdW-DF2 single point on a slab in our DFT code, with a search for lower electronic states (175 atoms): 257 s on 32 vCPUs (AMD EPYC).", "rev-vdW-DF2 force constants of an adsorbate by finite differences in our DFT code, 6 runs (175 atoms): 1,066 to 3,086 s each on 16 vCPUs (AMD EPYC, Intel Xeon)."]}